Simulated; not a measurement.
{"formula": "Ti4Fe5Zn", "space_group": "P4/mmm", "property": "optical response and colour of a metal", "method": {"name": "r²SCAN", "program": "dft", "known_error": "In our tests on 21 metals, its reflectance near 633 nm missed the measured one by 4 percentage points in the median, but by 19 to 28 in copper, TiN and AuAl₂, and in an earlier test by 38 in VN."}, "notes": ["The spectrum is that of independent particles, without local fields or spin–orbit coupling. The free electrons' damping isn't calculated, but taken as 0.1 eV. The transitions between bands are smeared by 0.1 eV, and their lifetimes, which would smooth peaks and dips, are left out.", "A reflectance is a flat surface's at normal incidence, and the colour is that of its mirror reflection in daylight. They and ε are means over polarisations. The film is free-standing and has that mean ε, and the sunlight is AM1.5G. The sphere is far smaller than the wavelength, and a value for a range is a mean over photon energy. The dip is the lowest clear local minimum from 390 to 750 nm, and its place is only rough.", "These are the figures of the magnetic order that is given, and can change much with that order. The plasma energy and colour can be far off if the moments are false.", "The lowest plasmon is taken as the first energy at which ε₁ rises through zero with an ε₂ under 2, or under 5 if that zero is sharp. The strongest peak of energy loss can lie far higher. Over 8 eV ε₁ often grazes zero, so the plasmon can be many eV wide, and another zero could have counted. Its energy hasn't been tested against measurement.", "The remaining notes are on the crystal's structure and ground state.", "r²SCAN puts the magnetic metals Cr, Fe and Co too low in energy beside many of their compounds, so one that has been made can seem unstable, most of all where that element is among its competing phases.", "r²SCAN can give a metal moments that are too large, or that the real one lacks, and can choose the wrong order."], "structure": {"cell": {"a": 3.03, "c": 14.663}, "sites": [["Ti", "2g", 0, 0, 0.1017], ["Ti", "2g", 0, 0, 0.305], ["Fe", "1c", 0.5, 0.5, 0], ["Fe", "2h", 0.5, 0.5, 0.2044], ["Fe", "2h", 0.5, 0.5, 0.4057], ["Zn", "1b", 0, 0, 0.5]], "relaxed_in": "r²SCAN", "starting_structure": "a calculated one from the Alexandria database"}, "values": {"unscreened_plasma_energy_of_free_electrons_eV": 4.41, "least_unscreened_plasma_energy_over_polarisations_eV": 4.24, "polarisation_of_plasmon_and_onset": "none, as they are those of the mean ε", "lowest_plasmon_eV": 15.31, "interband_onset_eV": null, "reflectance_percent": {"450 nm": 48, "550 nm": 49, "633 nm": 47, "650 nm": 47}, "permittivity_at_633_nm": {"ε1": 4.2, "ε2": 16}, "dip_in_reflectance": {"wavelength_nm": 630, "reflectance_percent": 47}, "interband_ε2": {"0.5 eV": 76, "0.75 eV": 48, "1 eV": 32, "1.25 eV": 22, "1.5 eV": 18, "2 eV": 17, "3 eV": 18, "5 eV": 8.5}, "colour_CIELAB": {"L*": 75, "a*": 0, "b*": 0, "C*": 0}, "sunlight_absorbed_by_an_opaque_piece_percent": 42, "daylight_through_a_10_nm_film_percent": 25, "width_of_hyperbolic_range_eV": 0.0, "absorption_of_a_small_sphere_in_water_um2_per_um3": {"400 to 700 nm": 13, "700 to 1350 nm": 6.5}, "mean_interband_ε2_from_800_to_2500_nm": 37}, "ground_state": {"method": "r²SCAN", "program": "dft", "energy_above_hull_meV_per_atom": 98, "magnetic_order": "ferrimagnetic"}, "notes_on_the_results": {"notes": ["The free electrons' plasma energy is 4.41 eV (4.5 across c and 4.2 along c). The mean ε₁ first rises through zero at 1.70 eV, but with an ε₂ of 17 that is too damped to count as a plasmon. The lowest zero that is sharp, or has little loss, is the plasmon at 15.31 eV.", "Up to 8 eV, the mean ε₂ of the transitions between bands has a local peak of 4.9 at 7.0 eV. It is already over 1 at 0.3 eV, the lowest energy that is looked at, so no onset is given. A clear window, in which it stays under 1 just above the plasmon, is looked for only where the plasmon lies under 5 eV.", "The absorption of a small sphere of it in water has no strong, clear peak between 0.5 and 5 eV, but rises to 59 μm² per μm³ by 5 eV. The sphere's plasmon needs ε₁ near −3.5 and a small ε₂.", "From 1.68 eV to 1.78 eV, ε₁ is negative for one polarisation and positive for another, and that is the widest of several such stretches. But to count as hyperbolic it has to be larger in size than ε₂ in both, and no such range is 0.05 eV wide. Within that stretch it comes nearest at 1.71 eV, where ε is 0.73 + 17i across c and −0.76 + 16i along c."]}, "run_times": {"this_property": ["r²SCAN single point with independent-particle optics (10 atoms, 676 k-points, 338-point k-mesh for the optics, 164 bands, k·p interpolation between the k-points, spin-polarised): 4.0 min on 4 vCPUs (AMD EPYC)."]}}